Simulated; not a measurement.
{"formula": "TaVMo14", "space_group": "Cmmm", "property": "orbital make-up of the electronic states", "method": {"name": "r²SCAN, with Löwdin's projections of the states", "program": "our DFT code", "known_error": "In our tests on 61 crystals, our DFT code and VASP agreed within 0.05 eV on a centre and 1 point on a share nine times in ten, but another choice of orbitals often changes a share by 10 to 60% of itself, and typically moves a centre by 0.1 eV, or by 0.3 for an early metal's d and 0.7 for a metal's p."}, "notes": ["Our DFT code projects the states on free atoms' orbitals, made orthogonal by Löwdin's method, and our own script averages over energy, so counts and shares are approximate.", "A shell's centre is the mean energy of the middle 80% of its filled states, over all its element's atoms, and its marks are the means around their 10% and 90% points. Its count includes its share of the bonds, so a formally empty shell has one too.", "Energies are from the Fermi level, and states are counted down to −17 eV. A shell may have gaps between its marks, so its centre is a mean and needn't be a level. Weight in a distant band can pull a mark far out, and the centre too.", "Densities of states are of both spins, and are converged to about 5%, except beside narrow peaks and in dips. Those at the Fermi level are averaged over about 0.1 eV, so beside a steep edge they take in its tail.", "The rest of the states lies in shells that aren't named, such as most elements' outer s, or in no orbital, as between the atoms. Most metals' empty p shells aren't projected on, so their neighbours' counts and shares take in part of that weight.", "These states are calculated without spin–orbit coupling, which would split Ta 5d."], "values": {"filled_shells": {"Ta 5d": {"electrons_per_atom": 3.9, "centre_eV": -2.62, "lower_mark_eV": -4.5, "upper_mark_eV": -0.9}, "V 3d": {"electrons_per_atom": 3.8, "centre_eV": -1.85, "lower_mark_eV": -3.8, "upper_mark_eV": -0.6}, "Mo 4d": {"electrons_per_atom": 5.2, "centre_eV": -2.82, "lower_mark_eV": -4.6, "upper_mark_eV": -1.0}}, "states_at_the_fermi_level_per_eV_per_atom": 0.48, "mean_states_per_eV_per_atom_in_ranges_from_the_fermi_level": {"−1.5 to 0 eV": 0.77, "−0.3 to 0 eV": 0.51, "0 to 0.3 eV": 0.57, "0 to 1.5 eV": 0.87}, "shares_at_the_fermi_level_percent": {"Mo 4d": 75, "V 3d": 7, "Ta 5d": 3, "the rest": 14}, "states_at_the_fermi_level_per_eV_per_atom_of_its_element": {"Ta 5d": 0.27, "V 3d": 0.55, "Mo 4d": 0.42}}, "structure": {"cell": {"a": 6.295, "b": 8.911, "c": 8.906}, "sites": [["Ta", "2a", 0, 0, 0], ["V", "2b", 0.5, 0, 0], ["Mo", "2c", 0.5, 0, 0.5], ["Mo", "2d", 0, 0, 0.5], ["Mo", "4e", 0.25, 0.25, 0], ["Mo", "4f", 0.25, 0.25, 0.5], ["Mo", "8n", 0, 0.2506, 0.2492], ["Mo", "8o", 0.2525, 0, 0.2512]], "relaxed_in": "r²SCAN", "starting_structure": "a calculated one from the Alexandria database"}, "ground_state": {"method": "r²SCAN", "program": "our DFT code", "energy_above_hull_meV_per_atom": 7, "magnetic_order": "none"}, "notes_on_the_results": {"notes": ["Within 1.5 eV of the Fermi level the density of states, per eV and atom and averaged over about 0.1 eV, is highest (1.45) at the lower end of that range. Within 1.5 eV of the Fermi level it is lowest (0.41) at −0.35 eV."]}, "run_times": {"this_property": ["Our DFT code, r²SCAN single point with density of states (16 atoms, 196 k-points, 1,352-point k-mesh for the density of states): 57 s on 16 vCPUs (AMD EPYC)."]}}